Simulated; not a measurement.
{"series": "Permittivity and gap: perovskite SrTiO₃ with n times 1 Mg for Ti and 2 Nb for Ti, in the lowest arrangement found, stress-free", "what_changes": "the share", "about": "These values are gathered from the members' own records, and the series may have further members that aren't given here. A pair of members is compared in the methods that have both. The methods disagree on it if two put it in opposite orders, each by more than any stated margin, and it's otherwise too close to tell if one is within that margin. Signs are counted likewise. A percentage is null where the mean size is within the margin. Agreement between methods doesn't show that they're right.", "quantities": [{"quantity": "1000 over the mean static permittivity", "methods_and_checks": [{"for": ["n = 0"], "about": "DFT in VASP at 0 K, in small ordered cells, from structures that the learned potential PET-MAD proposed. Each functional has its own relaxations. A ferroelectric cell's permittivity is that of one frozen domain. So a dopant or strain that makes it more polar can lower it here, and yet raise it at room temperature, by bringing the Curie point nearer. No such permittivity has a check against measurements. Of the checks against measurements that bear on such cells, r²SCAN+rVV10 passed 2 and missed 2, as the members' records say. Undoped SrTiO₃ is slightly ferroelectric here in r²SCAN+rVV10 and PBEsol, but not in the LDA, so a change that undoes this can raise its permittivity. The real crystal isn't polar even when cold, because of its ions' quantum motion, which is left out here."}, {"for": ["n = 1 in 8 formula units, Sr₈Ti₅MgNb₂O₂₄", "n = 1 in 4 formula units, Sr₄TiMgNb₂O₁₂"], "about": "DFT in VASP at 0 K, in small ordered cells, from structures that the learned potential PET-MAD proposed. Each functional has its own relaxations. A ferroelectric cell's permittivity is that of one frozen domain. So a dopant or strain that makes it more polar can lower it here, and yet raise it at room temperature, by bringing the Curie point nearer. No such permittivity has a check against measurements. Of the checks against measurements that bear on such cells, r²SCAN+rVV10 passed 2 and missed 3, as the members' records say. It missed the check of changes with doping and alloying. A doped cell is one arrangement in one shape of cell, either of which can decide the sign of a change. Undoped SrTiO₃ is slightly ferroelectric here in r²SCAN+rVV10 and PBEsol, but not in the LDA, so a change that undoes this can raise its permittivity. The real crystal isn't polar even when cold, because of its ions' quantum motion, which is left out here."}], "members": [{"member": "n = 0", "note": "By formal charges, its ions' shifts give a polarisation in µC/cm² of 8.6 in r²SCAN+rVV10, 13.5 in PBEsol and 0 in the LDA. Its own record lists a doubt.", "PBEsol": 3.1}, {"member": "n = 1 in 8 formula units, Sr₈Ti₅MgNb₂O₂₄", "note": "As the cell repeats, its added Mg and Nb atoms form endless sheets of sites under 4 Å apart. By formal charges, its ions' shifts give a polarisation in µC/cm² of 5.9 in r²SCAN+rVV10, 7.5 in PBEsol and 4.3 in the LDA. Its own record lists a doubt.", "PBEsol": 3.2, "LDA": 4.3}, {"member": "n = 1 in 4 formula units, Sr₄TiMgNb₂O₁₂", "note": "By formal charges, its ions' shifts give a polarisation in µC/cm² of 10.1 in r²SCAN+rVV10, 11.1 in PBEsol and 4 in the LDA. Its own record lists a doubt.", "PBEsol": 4.9, "LDA": 3.8}]}, {"quantity": "the permittivity between fields of ±1 MV/cm along the most polarisable axis", "methods_and_checks": [{"for": ["n = 0"], "about": "DFT in VASP at 0 K, in small ordered cells, from structures that the learned potential PET-MAD proposed. Each functional has its own relaxations. Of the checks against measurements that bear on such cells, r²SCAN+rVV10 passed none and missed 1, as the members' records say."}, {"for": ["n = 1 in 8 formula units, Sr₈Ti₅MgNb₂O₂₄", "n = 1 in 4 formula units, Sr₄TiMgNb₂O₁₂"], "about": "DFT in VASP at 0 K, in small ordered cells, from structures that the learned potential PET-MAD proposed. Each functional has its own relaxations. Of the checks against measurements that bear on such cells, r²SCAN+rVV10 passed none and missed 1, as the members' records say. A doped cell is one arrangement in one shape of cell, either of which can decide the sign of a change."}], "members": [{"member": "n = 0", "note": "The field switches it in r²SCAN+rVV10 and PBEsol. Its own record lists a doubt.", "PBEsol": 267.0, "LDA": 195.0}, {"member": "n = 1 in 8 formula units, Sr₈Ti₅MgNb₂O₂₄", "note": "As the cell repeats, its added Mg and Nb atoms form endless sheets of sites under 4 Å apart. The field switches it in PBEsol. Its own record lists a doubt.", "PBEsol": 187.0, "LDA": 144.0}, {"member": "n = 1 in 4 formula units, Sr₄TiMgNb₂O₁₂", "note": "The field switches it in r²SCAN+rVV10 and PBEsol. Its own record lists a doubt.", "PBEsol": 143.0, "LDA": 116.0}], "agreement": {"margin": 5.8, "all methods": {"on_each_member's_sign": {"agree": 3, "disagree": 0}, "on_each_pair's_order": {"agree": 3, "disagree": 0}}}}, {"quantity": "the gap, in eV", "methods_and_checks": [{"for": ["n = 0"], "about": "DFT in VASP at 0 K, in small ordered cells, from structures that the learned potential PET-MAD proposed. Each functional has its own relaxations, but for the hybrids and any G₀W₀, which are on the r²SCAN+rVV10 structures. Of the checks against measurements that bear on such cells, HSE06 passed 1 and missed none, as the members' records say."}, {"for": ["n = 1 in 8 formula units, Sr₈Ti₅MgNb₂O₂₄", "n = 1 in 4 formula units, Sr₄TiMgNb₂O₁₂"], "about": "DFT in VASP at 0 K, in small ordered cells, from structures that the learned potential PET-MAD proposed. Each functional has its own relaxations, but for the hybrids and any G₀W₀, which are on the r²SCAN+rVV10 structures. Of the checks against measurements that bear on such cells, HSE06 passed 1 and missed none, as the members' records say. A doped cell is one arrangement in one shape of cell, either of which can decide the sign of a change."}], "members": [{"member": "n = 0", "note": "Its own record lists a doubt.", "PBEsol": 2.12, "LDA": 1.98, "HSE06": 3.49, "dielectric-dependent hybrid": 3.42}, {"member": "n = 1 in 8 formula units, Sr₈Ti₅MgNb₂O₂₄", "note": "As the cell repeats, its added Mg and Nb atoms form endless sheets of sites under 4 Å apart. Its own record lists a doubt.", "PBEsol": 2.05, "LDA": 1.99, "HSE06": 3.46, "dielectric-dependent hybrid": 3.56}, {"member": "n = 1 in 4 formula units, Sr₄TiMgNb₂O₁₂", "note": "Its own record lists a doubt.", "PBEsol": 1.95, "LDA": 1.69, "HSE06": 3.31, "dielectric-dependent hybrid": 3.59}], "agreement": {"margin": 0.02, "all methods": {"on_each_member's_sign": {"agree": 3, "disagree": 0}, "on_each_pair's_order": {"agree": 0, "disagree": 3}}}}]}